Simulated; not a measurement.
{"formula": "Fe2As", "space_group": "P4/nmm", "property": "relaxed structure and ground state", "method": {"name": "vdW-DF3-opt2", "program": "VASP 6.6.1", "in_general": "The crystal is relaxed with density functional theory in VASP, a plane-wave PAW code, using vdW-DF3-opt2, a nonlocal van der Waals functional, with spin. DFT starts from a learned potential's guess (PET-MAD or PET-OMat) where that lies near the starting structure, and from the starting structure too where the guess goes far. A few collinear magnetic orders are tried wherever a moment survives, and the relaxation keeps the starting symmetry unless such an order lowers it. All this is at 0 K, for perfectly ordered crystals, without zero-point energy, spin–orbit coupling or a Hubbard U. VASP gives the energies, forces and stresses, and our own optimiser moves the atoms and the cell, with the stress corrected for the finite cutoff.", "caveats": ["This functional's exchange is a GGA's, which makes a magnetic insulator's gap far too narrow, or closes it. In our test rev-vdW-DF2 gave NiCl₂ 1.0 eV, where HSE06 gave 4.2."]}, "notes": ["This functional's exchange is a GGA's, which makes a magnetic insulator's gap far too narrow, or closes it. In our test rev-vdW-DF2 gave NiCl₂ 1.0 eV, where HSE06 gave 4.2."], "structure": {"origin_choice": 2, "cell": {"a": 3.591, "c": 5.809}, "sites": [["Fe", "2a", 0.75, 0.25, 0], ["Fe", "2c", 0.25, 0.25, 0.3268], ["As", "2c", 0.25, 0.25, 0.7329]], "relaxed_in": "vdW-DF3-opt2", "starting_structure": "a measured one from the Crystallography Open Database", "before_relaxation": {"space_group": "P4/nmm", "origin_choice": 2, "cell": {"a": 3.627, "c": 5.973}, "sites": [["Fe", "2a", 0.75, 0.25, 0], ["Fe", "2c", 0.25, 0.25, 0.33], ["As", "2c", 0.25, 0.25, 0.735]]}}, "values": {"volume_Å3_per_atom": 12.48, "density_g_per_cm3": 8.27, "formation_energy_eV_per_atom": -0.079, "band_gap_eV": 0.0, "magnetic_order": "antiferromagnetic", "net_spin_moment_μB_per_formula_unit": 0.0, "largest_atomic_spin_moment_μB": 2.11}, "measured": ["Measured at an unlisted temperature: a = 3.627 Å and c = 5.973 Å (Arkiv foer Kemi, Mineralogi och Geologi, B 12, 1, 1935; COD 1011298). Cells that old were often given in kX units, and so may be 0.2% too short. The relaxed volume is 4.7% smaller. In the measured cell, the relaxed fractional coordinates put every atom within 0.02 Å of its measured place."], "notes_on_the_results": {"notes": ["Relaxed Fe₂As: space group P4/nmm, 6 atoms in the primitive cell, 12.48 Å³ per atom, 8.27 g/cm³", "Neighbours: Fe1 has 4 As at 2.37 Å and 8 Fe (4 at 2.54 and 4 at 2.61 Å) [FeAs₄ tetrahedron, angles 98 to 115°]. Fe2 has 5 As (1 at 2.36 and 4 at 2.56 Å) and 4 Fe at 2.61 Å. As has 9 Fe (1 at 2.36, 4 at 2.37 and 4 at 2.56 Å).", "DFT ends in this structure both from the starting structure and from a learned potential's guess.", "Formation energy: −0.079 eV per atom, from ferromagnetic bcc Fe (space group Im-3m) and grey As (space group R-3m).", "Magnetism: antiferromagnetic, with no net moment. Spins are parallel out to 2.61 Å, and opposed in all of the Fe2–Fe2 pairs at 3.24 Å and in none of the Fe1–Fe1 pairs at 3.59 Å. The spins form (001) layers 2.0 Å apart, three up and three down. The moments within atomic spheres, whose radii are about 0.4 of each atom's shortest bond and so grow with it, are Fe1 ±1.16, Fe2 ±2.11 μB.", "This is the lowest state found from 20 collinear starts. On the structure relaxed from parallel spins, rougher runs with fewer k-points give the states these energies in meV per Fe, by the share of pairs that are opposed: this order (none of Fe1–Fe1 at 2.56 Å, none of Fe1–Fe2 at 2.57 Å and all of Fe2–Fe2 at 3.31 Å), −4.1; parallel, 0; 1/4 of Fe1–Fe1 at 2.56 Å, 1/4 of Fe1–Fe2 at 2.57 Å and half of Fe2–Fe2 at 3.31 Å, +44; all of Fe1–Fe1 at 2.56 Å, half of Fe1–Fe2 at 2.57 Å and none of Fe2–Fe2 at 3.31 Å (0.3 to 2.2 μB on Fe), +121. With each relaxed and with the full k-points, this state lies 7.9 meV per Fe below parallel spins. The list leaves out further states, from +49 up.", "Band gap (vdW-DF3-opt2): none, so it is a metal. The density of states at the Fermi level, averaged over about 0.1 eV, is 0.97 per eV per atom."]}, "run_times": {"this_calculation": ["VASP, vdW-DF3-opt2 single point, 28 runs: from 40 s (6 atoms, 64 k-points, spin-polarised, light settings) to 86 min (12 atoms, 144 k-points, spin-polarised, light settings) on 16 vCPUs, summing to 4.8 h.", "VASP, vdW-DF3-opt2 single point (24 atoms, 90 k-points, spin-polarised, light settings): 11 min on 32 vCPUs (Intel Xeon).", "The learned potential PET-OMat, finite-difference Hessian to precondition DFT's relaxation, 6 runs: from 7 s to 16 s (both of those: 6 atoms) on 4 vCPUs, summing to 63 s.", "VASP, vdW-DF3-opt2 relaxation, 6 runs (spin-polarised): from 7.3 min (6 atoms, 256 k-points, 5 steps) to 42 min (12 atoms, 128 k-points, 10 steps) on 16 vCPUs, summing to 2.1 h.", "VASP, vdW-DF3-opt2 single point with band energies (12 atoms, 324 k-points, bands at 102 k-points, spin-polarised): 8.5 min on 16 vCPUs (AMD EPYC).", "Together these used 119 vCPU-hours."]}}